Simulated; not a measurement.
{"formula": "Rb2Tl2CdF6", "space_group": "C2/m", "property": "Bader charges", "method": {"name": "r²SCAN, with Bader's analysis of the density", "program": "our DFT code", "known_error": "In our tests on over 100 crystals, our DFT code's and VASP's mean charges of an element differed by 0.01 e in the median, and by about 0.3 e at most, in perchlorates, where our DFT code's match a calculation with all the electrons."}, "notes": ["A Bader charge is not an oxidation state: in a salt it's usually smaller, and in an alloy it also counts how the atoms share the space.", "Our own script averages the atoms' charges, and gives any maximum of the density on a bond between two like atoms of a non-metal or metalloid to those atoms.", "The values leave out spin–orbit coupling.", "The remaining notes are on the crystal's structure and ground state.", "Without spin–orbit coupling, the gap in r²SCAN of a halide of Tl or Pb is typically about 10% too narrow.", "With spin–orbit coupling a gap in r²SCAN is usually too narrow, so it needn't be nearer the real one than the gap without."], "values": {"mean_charges_e": {"Rb": 0.89, "Tl": 0.83, "Cd": 1.46, "F": -0.82}, "mean_basin_volumes_Å3": {"Rb": 25.3, "Tl": 31.0, "Cd": 14.6, "F": 16.5}}, "structure": {"cell": {"a": 6.883, "b": 11.385, "c": 6.434, "beta": 106.61}, "sites": [["Rb", "4g", 0, 0.3453, 0], ["Tl", "4h", 0, 0.1682, 0.5], ["Cd", "2a", 0, 0, 0], ["F", "4i", 0.1833, 0, 0.7526], ["F", "8j", 0.1894, 0.143, 0.1931]], "relaxed_in": "r²SCAN", "starting_structure": "a calculated one from the Alexandria database"}, "ground_state": {"method": "r²SCAN", "program": "our DFT code", "energy_above_hull_meV_per_atom": 62, "magnetic_order": "none"}, "notes_on_the_results": {"notes": ["The basins leave out 6% of the cell, where the density is under 0.001 electrons per bohr³."]}, "run_times": {"this_property": ["Our DFT code, r²SCAN single point with Bader charges (11 atoms, 180 k-points): 30 s on 4 vCPUs (Intel Xeon)."]}}